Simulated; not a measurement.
{"formula": "SrC2O2N2", "space_group": "R3c", "property": "Seebeck coefficient against doping and temperature", "of": {"carriers": "electrons"}, "method": {"name": "Boltzmann equation at a constant relaxation time, on r²SCAN's bands with spin–orbit coupling", "program": "The DFT code and BoltzTraP2 26.3.1", "known_error": "In our only tests with gaps over 1 eV in r²SCAN, on three oxides and TiCoSb, whose gaps reach 2.2 eV, it fell short of all 14 measured coefficients, typically by a third."}, "notes": ["BoltzTraP2 interpolated the bands from 58 k-points that symmetry leaves distinct, and misses further points near the edges by about 1 meV.", "Each mass is that of one parabolic band with as many electrons and the same conductivity or Seebeck coefficient.", "The values without an axis are for grains of all orientations side by side.", "While one sign of carrier conducts, the coefficient depends on how the relaxation time changes with energy, and not on its length. The second set of values has scattering in proportion to the density of states, which in doped crystals missed measurements by more, nearly always falling short, and sometimes had the wrong sign.", "Doping only moves the Fermi level in the static crystal's bands, which is crude at 10²¹ per cm³. Phonon drag and polarons are left out, and whether the crystal can be so doped or so heated isn't calculated.", "The remaining notes are on the crystal's structure and ground state.", "The gap in r²SCAN is typically 20 to 30% too narrow, by our tests."], "caution": "Some of these results are doubtful; see the notes after them.", "values": {"net_doping_per_cm3": [1e+18, 1e+19, 1e+20, 1e+21], "seebeck_coefficient_microvolt_per_K": {"300 K": [-718, -519, -321, -124], "600 K": [-763, -564, -366, -165], "900 K": [-799, -601, -402, -205]}, "seebeck_coefficient_with_scattering_by_density_of_states_microvolt_per_K": {"300 K": [-685, -487, -291, -107], "600 K": [-756, -557, -359, -165], "900 K": [-813, -615, -417, -227]}, "seebeck_coefficient_by_axis_microvolt_per_K": {"a": {"300 K": [-680, -481, -284, -98], "600 K": [-742, -543, -345, -148], "900 K": [-770, -572, -373, -173]}, "c": {"300 K": [-727, -528, -330, -128], "600 K": [-767, -568, -370, -168], "900 K": [-804, -605, -407, -210]}}, "conductivity_over_relaxation_time_1e18_per_ohm_m_s": {"300 K": [0.0082, 0.082, 0.81, 7.1], "600 K": [0.0057, 0.057, 0.56, 5.0], "900 K": [0.0044, 0.044, 0.44, 4.0]}, "conductivity_over_relaxation_time_by_axis_1e18_per_ohm_m_s": {"a": {"300 K": [0.0024, 0.024, 0.23, 1.6], "600 K": [0.0013, 0.013, 0.13, 1.1], "900 K": [0.00092, 0.0092, 0.09, 0.78]}, "c": {"300 K": [0.02, 0.2, 2.0, 18], "600 K": [0.014, 0.14, 1.4, 13], "900 K": [0.011, 0.11, 1.1, 10]}}, "fermi_level_above_the_conduction_band_bottom_eV": {"300 K": [-0.16, -0.1, -0.04, 0.04], "600 K": [-0.37, -0.25, -0.13, 0.0], "900 K": [-0.6, -0.42, -0.24, -0.04]}, "conductivity_mass_in_electron_masses": {"300 K": [3.4, 3.4, 3.5, 4.0], "600 K": [5.0, 5.0, 5.0, 5.7], "900 K": [6.4, 6.4, 6.4, 7.0]}, "seebeck_mass_in_electron_masses": {"300 K": [5.7, 5.7, 5.6, 4.7], "600 K": [4.0, 4.0, 4.0, 3.5], "900 K": [3.6, 3.6, 3.5, 3.3]}, "highest_power_factor_over_relaxation_time_1e10_W_per_m_K2_s": {"300 K": 13, "600 K": 14, "900 K": 17}, "doping_at_that_power_factor_per_cm3": {"300 K": 5e+20, "600 K": 7e+20, "900 K": 1e+21}, "seebeck_coefficient_at_that_power_factor_microvolt_per_K": {"300 K": -183, "600 K": -195, "900 K": -205}, "gap_of_these_bands_eV": 4.47}, "structure": {"cell": {"a": 11.914, "c": 12.56}, "sites": [["Sr", "18b", 0.0049, 0.3573, 0], ["C", "18b", 0.1204, 0.022, 0.1416], ["C", "18b", 0.1263, 0.0423, 0.8811], ["O", "18b", 0.141, 0.4278, 0.8132], ["O", "18b", 0.1704, 0.4175, 0.5421], ["N", "18b", 0.023, 0.1247, 0.6405], ["N", "18b", 0.0442, 0.1306, 0.3827]], "relaxed_in": "r²SCAN", "starting_structure": "a measured one from the Crystallography Open Database"}, "ground_state": {"method": "r²SCAN", "program": "dft", "energy_above_hull_meV_per_atom": 0, "magnetic_order": "none"}, "notes_on_the_results": {"notes": ["The bands have a gap of 4.47 eV, against a gap of 4.47 eV without spin–orbit coupling.", "Within 0.3 eV of their bottom, the conduction bands have minima at the zone-boundary point k = (0.5, 0.5, 0) (3 valleys), at Γ (one valley, 0.06 eV higher), at a point near k = (0, 0, 1) (2 valleys, in one spin–orbit branch, 0.08 eV higher) and at a point near k = (0.23, 0.54, 0.5) (one valley, 0.25 eV higher). Here k is in the reciprocal axes of the conventional cell. Valleys with a barrier of under 15 meV between them count as one. Where the coupling parts the spins, a valley that is named for a point may lie beside it.", "The highest power factor is sought among the dopings of 10¹⁷ to 10²¹ per cm³ that give the coefficient the carriers' own sign, and leave the Fermi level within 0.5 eV of the gap. At 900 K it is still rising at one of those limits."]}, "run_times": {"this_property": ["r²SCAN+SOC single point with band energies, 2 runs (42 atoms, 3×3×3 k-mesh): 47 s (bands at 16 k-points) and 2.8 min (bands at 66 k-points) on 16 vCPUs (AMD EPYC).", "BoltzTraP2, band interpolation and Boltzmann transport (42 atoms, 54 bands, 58 irreducible k-points): 6 s on 4 vCPUs (Intel Xeon).", "BoltzTraP2, band interpolation and search for valleys (42 atoms, 54 bands, 58 irreducible k-points): 2 s on 4 vCPUs (Intel Xeon).", "Together these used 58 vCPU-minutes."]}}